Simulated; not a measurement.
{"formula": "Mn2NiGe", "space_group": "F-43m", "property": "magnetic ground state among collinear orders", "method": {"name": "r²SCAN", "program": "dft", "known_error": "On metals of V to Ni other than oxides and halides in our tests, it told rightly whether a magnet has a net moment or is an antiferromagnet in 82 of 96, made strong magnets' net moments 14% too large on average, and gave moments to 13 of 22 that have no magnetic order. Its competing phases and elements may have used any of our builds. Put on one zero, their energies agreed within 0.13 meV per atom in nine of ten, but about one magnetic run in fifty ended in another state."}, "notes": ["The moments are spins alone, and a site's is that within a sphere whose radius is about 0.4 of its atom's shortest bond.", "A label such as Mn1 counts that element's sites, in the structure's order.", "Moments that are too large can reverse the polarisation's sign, as they do in iron.", "In our tests r²SCAN made most magnetic metals' net moments too large, a few by over half. A weak moment can be several times too large, and even a large one may not be real.", "r²SCAN's large moments on Mn made several metals' volumes over 5% too large in our tests."], "caution": "Some of these results are doubtful; see the notes after them.", "structure": {"cell": {"a": 5.91}, "sites": [["Mn", "4a", 0, 0, 0], ["Mn", "4c", 0.25, 0.25, 0.25], ["Ni", "4b", 0.5, 0.5, 0.5], ["Ge", "4d", 0.75, 0.75, 0.75]], "relaxed_in": "r²SCAN", "starting_structure": "a calculated one from the Open Quantum Materials Database"}, "values": {"magnetic_order": "ferrimagnetic", "kind_of_order_is_decided_in_this_method": true, "net_moment_μB_per_formula_unit": 0.47, "magnetisation_T": 0.11, "site_moments_μB": {"Mn1": -3.39, "Mn2": 3.63, "Ni": 0.18, "Ge": 0.04}, "spin_polarisation_at_fermi_level_percent": -12, "list_of_orders": [{"order": "the ground state's order (spins opposed in all of the Mn1–Mn2 pairs at 2.56 Å)", "energy_meV_per_magnetic_atom": -345}, {"order": "spins opposed in 3/4 of the Mn1–Mn2 pairs at 2.56 Å", "energy_meV_per_magnetic_atom": -300}, {"order": "spins opposed in half of the Mn1–Mn2 pairs at 2.56 Å", "energy_meV_per_magnetic_atom": -211}, {"order": "spins opposed in 1/4 of the Mn1–Mn2 pairs at 2.56 Å", "energy_meV_per_magnetic_atom": -112}, {"order": "parallel spins", "energy_meV_per_magnetic_atom": 0}]}, "ground_state": {"method": "r²SCAN", "program": "dft", "energy_above_hull_meV_per_atom": 77}, "notes_on_the_results": {"notes": ["By their coarse meshes of k-points, the list's energies can be several meV off.", "The polarisation is averaged over about 0.1 eV, and is negative since it favours the minority spin.", "Spins are opposed in all of the Mn1–Mn2 pairs at 2.56 Å.", "This is the lowest state found from 20 collinear starts. The list's distances and energies, per Mn, are from rougher runs with fewer k-points, on one structure close to the final one. With the two compared states relaxed and with the full k-points, this state lies 210 meV per Mn below parallel spins."]}}